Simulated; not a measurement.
{"kind": "the pinning of a ferroelectric domain wall by a point defect", "material": "AlN", "phase": "wurtzite (P6₃mc), whose non-polar parent has flat hexagonal layers. That phase is assumed, and needn't be the stable one, nor switch in practice", "condition": "on its own relaxed lattice", "wall": "180° wall on (11-20), the armchair inversion boundary", "defect": "Fe in place of Al, neutral", "site": "at (0.333, 0.667, 0) of the non-polar parent's cell", "method": "Plane-wave PAW DFT at 0 K, with no applied field and no zero-point energy, in our DFT code, whose builds are named with the runs below. The main method is r²SCAN+rVV10, on whose forces the structures were relaxed. The periodic cell has 240 sites and two walls, and is 23 Å long. Its vectors are held at the clean cell's, midway through a step. The defect repeats every 9.9 Å along the wall, one to 107 Å², and every energy is for that area. One wall was put at 6 places, 1.6 Å apart. At each, the defect began on its own site, wherever the switching had carried that, and its diffusion wasn't searched. Deep in a domain the defect lies 7.0 Å or more from either wall. Each time DFT relaxed it, the learned potential PET-MAD then relaxed 11 shaken copies, and DFT tried the lowest other forms that it found, and those from the wall's other places, if any. A wall's stated distance leaves out any slide or lean of under a fifth of a step. At its lowest place, the host's moves and any empty site count from a clean cell whose wall lies only about there, which can shift them by 0.1 Å or more. A climbing elastic band joins each place to the next. It began on the clean wall's path, and on another too where PET-MAD found a lower one from other orders of the moving rows. The wall was held flat, so that all the rows of atoms in one plane reverse together, and PET-MAD proposed the band's steps. A wall that moves row by row meets lower barriers. The values in r²SCAN, PBEsol, LDA and HSE06 are single points on the main method's structures, stretched to each one's own lattice, which tend to agree better than separate relaxations would. Our DFT code's energies are on a shifted 2×2×1 k-mesh, at a cutoff of 540 eV (510 in HSE06). Its search for lower electronic states was on for each of those points, and the defect's were spin-polarised.", "numerical_checks": "For 55 cases in AlN, GaN and ZnO, a cell of 1.5 or 2 times the area, with longer columns, changed 54 bindings by 0.012 eV on average (7% of their mean size, and 0.15 eV at most, though some under 0.04 eV rose by half or more), and one by 0.22 eV, or 46% (GaN's N vacancy with a charge of +3, which took another form in the wider cell). But the barrier through the defect, less the clean wall's, fell in 46 of the 47 that have one, on average by about 100% of its mean size, and in nine enough to change its sign. For three defects in PbTiO₃, at 2.25 times the area, those two changes were 27% and 87%. For six at HfO₂'s Pbca wall, at twice the area, they were 7% and 104%, and for a charged vacancy the second changed sign. At another of HfO₂'s (010) walls three bindings fell by 8 to 38%, most for a charged vacancy that had held the wall partway through a step. So barriers, and such bindings, hold only for the cell that is named. Other walls of fluorites, and the niobates, hadn't been compared so. In 16 cases VASP's bindings on the same structures differed by 4% on average. Three times as many shaken copies changed none of 15 defects in AlN, HfO₂ and PbTiO₃ by over 1 meV, but shakes can miss a lower form altogether. Only fluorites can have had such starts, and the method says if they did. ", "series": ["The 180° wall on (11-20), the armchair inversion boundary, in AlN, on its own relaxed lattice, with a defect at (0.333, 0.667, 0) of the non-polar parent's cell, in a supercell of 240 sites, changing the defect"], "lab_check": "No measured barrier or binding energy was found, nor any directly measured wall energy, so those are unchecked. The main method met five of six marks on walls' structure and gap, which were set beforehand. At GaN's (10-10) wall one domain's Ga layers lie 7.5 pm along c from the other's N layers, against a measured 8 ± 1 (7% less), and the wall expands by 4.7 pm, against 0 ± 4, which is the miss (1.7% of the planes' spacing; Labat et al., doi:10.1021/acsnano.5b03857). That plane is lower than (11-20), as is seen. The gap there is unchanged within 0.4%, where luminescence suggests a fall of 0.55% (arXiv:1607.04036). That met its mark only barely, so small changes of a gap shouldn't be trusted. In GaN with 31% Sc, the steps between facing columns are 2% larger for the metals, and 15% smaller for N, than those imaged in a film that its authors modelled at that share (arXiv:2312.08645).", "frame": "The wall lies in the xy plane, with the domain A above it and B below, and a step moves it upwards, so that B grows. From the non-polar parent, A's cations are shifted against its anions towards +x, and B's towards −x, and at a 90° wall both towards +z as well. A row is a line of atoms along x.", "meanings": "The binding energy is how far the lowest of the wall's places lies below the defect deep in the domain that it prefers. It's about zero or negative for a defect that repels the wall. The highest climb is the largest rise from any place to a later one as the wall passes, where steps beyond those calculated are taken to have the clean barrier.", "binding_energy_eV": {"r²SCAN+rVV10": 0.006, "r²SCAN": 0.006, "PBEsol": 0.013, "LDA": 0.014, "HSE06": 0.005}, "energy_deep_in_B_less_that_deep_in_A_eV": {"r²SCAN+rVV10": 0.0, "r²SCAN": 0.0, "PBEsol": 0.0, "LDA": 0.0, "HSE06": 0.0}, "clean_wall's_barrier_eV": {"r²SCAN+rVV10": 2.042, "r²SCAN": 2.048, "PBEsol": 1.873, "LDA": 1.946, "HSE06": 2.017}, "barrier_of_the_step_through_the_defect_upwards_and_downwards_eV": {"r²SCAN+rVV10": [1.962, 1.962], "r²SCAN": [1.97, 1.97], "PBEsol": [1.784, 1.784], "LDA": [1.854, 1.854], "HSE06": [1.945, 1.945]}, "highest_climb_to_pass_the_defect_upwards_and_downwards_eV": {"r²SCAN+rVV10": [2.13, 2.13], "r²SCAN": [2.135, 2.135], "PBEsol": [1.944, 1.953], "LDA": [2.018, 2.027], "HSE06": [2.09, 2.09]}, "agreement": "Every method puts the defect's binding energy to the wall within 0.02 of zero. The methods agree on the sign of the barrier of the step through the defect, as the mean of its two directions, less the clean wall's, and span 22% of the largest value. The methods agree on the sign of the highest climb to pass the defect, in the harder direction, less the clean wall's barrier, and span 16% of the largest value.", "as_the_wall_passes": {"states": ["defect deep in A", "wall 3.9 Å below the defect", "top of band 1", "wall 2.3 Å below the defect", "top of band 2", "wall 0.8 Å below the defect", "top of band 3", "wall 0.8 Å above the defect", "top of band 4", "wall 2.3 Å above the defect", "top of band 5", "wall 3.9 Å above the defect", "defect deep in B"], "energies_eV": {"r²SCAN+rVV10": [0.0, -0.006, 2.085, 0.039, 2.124, 0.004, 1.966, 0.004, 2.043, 0.039, 2.073, -0.006, 0.0], "r²SCAN": [0.0, -0.006, 2.09, 0.038, 2.129, 0.005, 1.975, 0.005, 2.049, 0.038, 2.078, -0.006, 0.0], "PBEsol": [0.0, -0.004, 1.91, 0.034, 1.94, -0.013, 1.771, -0.013, 1.851, 0.034, 1.9, -0.004, 0.0], "LDA": [0.0, -0.004, 1.984, 0.035, 2.014, -0.014, 1.841, -0.013, 1.92, 0.035, 1.974, -0.004, 0.0], "HSE06": [0.0, -0.005, 2.052, 0.032, 2.085, 0.002, 1.947, 0.002, 2.018, 0.032, 2.043, -0.005, 0.0]}}, "in_r²SCAN+rVV10": {"clean_wall_energy_mJ_per_m2": 299, "single_domain": {"lattice_Å": {"a": 3.104, "c": 4.973}, "change_of_polarisation_as_the_wall_passes_by_Berry_phases_µC_per_cm2": 269.7}, "deep_in_A": {"Fe in place of Al": {"distances_to_the_nearest_counter_ions_Å": [1.95, 1.95, 1.95, 1.97, 3.07], "Bader_charge": 1.53, "moment_µB": 3.88}, "furthest_move_of_a_host_atom": "N, by 0.07 Å"}, "deep_in_B": {"Fe in place of Al": {"distances_to_the_nearest_counter_ions_Å": [1.95, 1.95, 1.95, 1.97, 3.07], "Bader_charge": 1.53, "moment_µB": 3.88}, "furthest_move_of_a_host_atom": "N, by 0.07 Å"}, "at_the_lowest_of_the_wall's_places": {"Fe in place of Al": {"distances_to_the_nearest_counter_ions_Å": [1.95, 1.95, 1.96, 1.96, 3.07], "Bader_charge": 1.53, "moment_µB": 3.88}, "furthest_move_of_a_host_atom": "N, by 0.07 Å"}}, "from_the_last_filled_level_to_the_first_empty_one_on_the_k-mesh_deep_in_A_deep_in_B_and_at_the_lowest_place_eV": {"r²SCAN+rVV10": [2.32, 2.32, 2.31], "HSE06": [4.0, 4.0, 3.98], "with_the_walls_and_no_defect": {"r²SCAN+rVV10": 5.43, "HSE06": 6.19}}, "structure_in_r²SCAN+rVV10": {"about": "The atoms within 3.9 Å of the defect at the lowest of the wall's places, in Å from it.", "atoms": ["Fe 0.000 0.000 0.000", "N 0.605 -0.927 -1.608", "N 0.605 1.857 0.001", "N 0.610 -0.932 1.610", "N -1.965 -0.001 0.001", "N 3.071 -0.001 0.001", "Al 2.495 1.798 -0.001", "Al 2.495 -0.898 -1.557", "Al 2.492 -0.901 1.562", "Al -2.499 -0.901 -1.562", "Al -2.500 1.803 -0.001", "Al -2.503 -0.904 1.567", "Al 0.004 0.022 3.093", "Al -0.006 2.698 -1.561", "Al -0.006 -2.700 -1.557", "Al -0.010 -2.698 1.562", "Al -0.007 0.002 -3.119", "Al -0.010 2.700 1.565", "N 0.576 1.786 3.086", "N -1.911 0.007 3.087", "N 0.583 -3.583 0.001", "N 0.583 1.793 -3.107", "N -1.900 -2.686 1.553", "N -1.900 2.693 1.552", "N -1.904 -2.689 -1.554", "N -1.904 2.690 -1.553", "N -1.904 0.000 -3.107"]}, "run_times": ["r²SCAN+rVV10 relaxation of the unit cell in our DFT code, with starts or steps proposed by the learned potential PET-MAD, and its Berry phases (4 atoms): 26 s on 8 vCPUs (AMD EPYC).", "r²SCAN+rVV10 relaxations and elastic bands of a clean wall in our DFT code, with starts or steps proposed by the learned potential PET-MAD (60 atoms): 322 s on 8 vCPUs (AMD EPYC).", "r²SCAN+rVV10 single points in our DFT code, with a search for lower electronic states (60 atoms): 61 s on 8 vCPUs (AMD EPYC).", "r²SCAN+rVV10 relaxations and elastic bands of the clean wall in the defect's cell, in our DFT code, with starts or steps proposed by the learned potential PET-MAD (240 atoms): 2,766 s on 32 vCPUs (AMD EPYC).", "r²SCAN+rVV10 relaxations of the defect with the wall at one place, in our DFT code, with starts or steps proposed by the learned potential PET-MAD, 8 runs (240 atoms): 232 to 408 s each on 16 vCPUs (AMD EPYC 9755, Intel Xeon, Intel Xeon 6975P-C).", "r²SCAN+rVV10 relaxations in our DFT code, where the defect's forms at the wall's places differed, from each other's: 7 s on 16 vCPUs (Intel Xeon).", "r²SCAN+rVV10 elastic bands of one step of the wall, in our DFT code, with starts or steps proposed by the learned potential PET-MAD, 5 runs (240 atoms): 1,094 to 3,337 s each on 16 vCPUs (AMD EPYC 9755, AMD EPYC 9R45, Intel Xeon).", "r²SCAN+rVV10 single points in our DFT code, with a search for lower electronic states, 2 runs (240 atoms): 385 to 4,548 s each on 16 vCPUs (AMD EPYC, Intel Xeon).", "r²SCAN relaxation of the unit cell in our DFT code, with starts or steps proposed by the learned potential PET-MAD, and its Berry phases (4 atoms): 22 s on 8 vCPUs (AMD EPYC).", "r²SCAN single points in our DFT code, with a search for lower electronic states, 2 runs (240 atoms): 235 to 7,131 s each on 16 vCPUs (AMD EPYC, Intel Xeon).", "PBEsol relaxation of the unit cell in our DFT code, with starts or steps proposed by the learned potential PET-MAD, and its Berry phases (4 atoms): 20 s on 8 vCPUs (AMD EPYC).", "PBEsol single points in our DFT code, with a search for lower electronic states, 2 runs (240 atoms): 167 to 2,498 s each on 16 vCPUs (AMD EPYC).", "LDA relaxation of the unit cell in our DFT code, with starts or steps proposed by the learned potential PET-MAD, and its Berry phases (4 atoms): 17 s on 8 vCPUs (AMD EPYC).", "LDA single points in our DFT code, with a search for lower electronic states, 2 runs (240 atoms): 299 to 4,924 s each on 16 vCPUs (AMD EPYC, Intel Xeon).", "HSE06 relaxation of the unit cell in our DFT code, with starts or steps proposed by the learned potential PET-MAD (4 atoms): 19 s on 8 vCPUs (AMD EPYC).", "HSE06 single points in our DFT code, with a search for lower electronic states, 2 runs (240 atoms): 4,262 to 23,927 s each on 32 vCPUs (AMD EPYC 9755, Intel Xeon)."]}